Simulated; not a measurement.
{"formula": "CaLaIrO6", "space_group": "P-31c", "property": "magnetic ground state among collinear orders", "method": {"name": "r²SCAN", "program": "The DFT code, and the DFT code for spin–orbit coupling, in r²SCAN's locally collinear form", "known_error": "On oxides and halides that come out as metals without a U in our tests, it told rightly whether a magnet has a net moment or is an antiferromagnet in 25 of 44, and gave moments to 32 of 38 that have no magnetic order. Its competing phases and elements may have used one too. Put on one zero, their energies agreed within 0.13 meV per atom in nine of ten, but about one magnetic run in fifty ended in another state."}, "notes": ["The moments are spins alone, and a site's is that within a sphere whose radius is about 0.4 of its atom's shortest bond. That holds only a third to three quarters of a 4d or 5d ion's spin.", "The values with spin–orbit coupling rest on a further run, with no atom moved and the spins started along c. All the others leave it out.", "The polarisation is averaged over about 0.1 eV.", "Without a U, r²SCAN can turn an insulating oxide or halide with moments into a metal.", "The magnetic orders were compared without spin–orbit coupling, which is strong on Ir, and can change which is lowest.", "r²SCAN can give a metal moments that are too large, or that the real one lacks, and can choose the wrong order."], "caution": "Some of these results are doubtful; see the notes after them.", "values": {"magnetic_order": "ferromagnetic", "kind_of_order_is_decided_in_this_method": true, "net_moment_μB_per_formula_unit": 2.0, "magnetisation_T": 0.18, "site_moments_μB": {"Ir": 0.77, "O": 0.12}, "spin_polarisation_at_fermi_level_percent": 100, "whole_band_gap_of_the_insulating_spin_eV": 0.79, "with_spin_orbit": {"sizes_of_spin_moments_μB": {"Ir": 0.67}, "net_spin_moment_μB_per_formula_unit": 1.75}, "without_it_on_the_same_k_points": {"sizes_of_spin_moments_μB": {"Ir": 0.77}, "net_spin_moment_μB_per_formula_unit": 2.0}, "list_of_orders": [{"order": "parallel spins", "energy_meV_per_magnetic_atom": 0}, {"order": "spins opposed in 2/3 of the Ir–Ir pairs at 5.56 Å and 1/3 at 5.87 Å", "energy_meV_per_magnetic_atom": 5.6}, {"order": "spins opposed in none of the Ir–Ir pairs at 5.56 Å and half at 5.87 Å", "energy_meV_per_magnetic_atom": 6.2}, {"order": "spins opposed in none of the Ir–Ir pairs at 5.56 Å and all at 5.87 Å", "energy_meV_per_magnetic_atom": 7.0}]}, "structure": {"cell": {"a": 5.559, "c": 9.825}, "sites": [["Ca", "2c", "1/3", "2/3", 0.25], ["La", "2b", 0, 0, 0], ["Ir", "2d", "2/3", "1/3", 0.25], ["O", "12i", 0.0548, 0.3855, 0.6396]], "relaxed_in": "r²SCAN", "starting_structure": "a calculated one from the Alexandria database"}, "ground_state": {"method": "r²SCAN", "program": "The DFT code, and the DFT code for spin–orbit coupling, in r²SCAN's locally collinear form", "energy_above_hull_meV_per_atom": 109}, "notes_on_the_results": {"notes": ["By their coarse meshes of k-points, the list's energies can be several meV off.", "This is the lowest state found from nine collinear starts. The list's distances and energies, per Ir, are from rougher runs with fewer k-points, on the structure relaxed from parallel spins. With the full k-points, and relaxed only where that promised a gain, the best other state lies 5.5 meV per Ir higher. The list leaves out further states, from +12.2 up.", "The Ir ions lie on a symmetry axis and, by a rough count from the net moment, may have their d level partly filled. Uniform strains that split it led to no clearly lower state, but no run started from a Jahn–Teller distortion that alternates from ion to ion. So r²SCAN could have missed a gap that needs such a distortion, or an order of the orbitals or charges.", "It is a half-metal, with its gap in the minority spin.", "With spin–orbit coupling, Ir's spin density can point many ways within each atom, and r²SCAN has no unique form for that. The run with it takes the locally collinear form, which follows the spin's direction at each point. The gap and Ir's spin can depend strongly on that choice, and on the code. The projected form, which is the DFT code's default and takes only the spin along one axis, tends to give narrower gaps, and the multicollinear form wider ones. None is known to be the most accurate.", "The integral of the spin density's size, whatever its direction, is 1.88 μB per formula unit with the coupling and 2.08 without it."]}}